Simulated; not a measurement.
{"formula": "CrVSe3", "space_group": "R-3", "property": "Bader charges", "method": {"name": "r²SCAN, with Bader's analysis of the density", "program": "our DFT code", "known_error": "In our tests on over 100 crystals, our DFT code's and VASP's mean charges of an element differed by 0.01 e in the median, and by about 0.3 e at most, in perchlorates, where our DFT code's match a calculation with all the electrons."}, "notes": ["A Bader charge is not an oxidation state: in a salt it's usually smaller, and in an alloy it also counts how the atoms share the space.", "Our own script averages the atoms' charges, and gives any maximum of the density on a bond between two like atoms of a non-metal or metalloid to those atoms.", "Electrons between the atoms, as in an electride, count as an atom's unless the density has a maximum there.", "The remaining notes are on the crystal's structure and ground state.", "r²SCAN can give a metal moments that are too large, or that the real one lacks, and can choose the wrong order."], "caution": "The crystal's structure or ground state is in some doubt; see the notes after the results.", "structure": {"cell": {"a": 6.421, "c": 16.946}, "sites": [["Cr", "6c", 0, 0, 0.1578], ["V", "6c", 0, 0, 0.3391], ["Se", "18f", 0.0001, 0.3165, 0.2494]], "relaxed_in": "r²SCAN", "starting_structure": "a calculated one from the Alexandria database"}, "values": {"mean_charges_e": {"Cr": 1.24, "V": 1.4, "Se": -0.88}, "mean_basin_volumes_Å3": {"Cr": 10.8, "V": 10.6, "Se": 26.5}}, "ground_state": {"method": "r²SCAN", "program": "our DFT code", "energy_above_hull_meV_per_atom": 53, "magnetic_order": "ferromagnetic"}, "notes_on_the_results": {"notes": ["The remaining notes are on the crystal's structure and ground state.", "The search of magnetic orders also led to another form, with space group P-1 and 20.09 Å³ per atom, which is 3 meV per atom lower.", "Another structure of this formula, one from Alexandria in space group P2_1/m, lies 36 meV per atom below the crystal.", "The V ions lie on a symmetry axis and, by a rough count from the net moment, may have their d level partly filled, and no run started from a Jahn–Teller distortion that alternates from ion to ion. So r²SCAN could have missed a gap that needs such a distortion, or an order of the orbitals or charges.", "The ground state's bands, in r²SCAN, touch or overlap only slightly, and that functional can close a real gap."]}, "run_times": {"this_property": ["Our DFT code, r²SCAN single point with Bader charges (10 atoms, 8×8×8 k-mesh, spin-polarised): 29 s on 16 vCPUs (AMD EPYC)."]}}